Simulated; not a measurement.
{"formula": "PrCo(CN)6", "space_group": "P6_3/mmc", "property": "refractive index and optical absorption", "method": {"name": "r²SCAN by independent particles, moved to HSE06's gap, without excitons, local fields, phonons or spin–orbit coupling", "program": "our DFT code"}, "notes": ["The 4f electrons of Pr are held in the core, so every transition from or to them is missing, and the real crystal can absorb light below these onsets.", "The onsets share the error of HSE06's gap. In our tests on eight compounds of Cr, Fe, Co or Ni without moments, HSE06's gap was always wider than the measured one, by 0.5 to 2.3 eV, about as much as it lay above plain r²SCAN's.", "The remaining notes are on the crystal's structure and ground state.", "Pr is calculated as trivalent, with its 4f electrons held in the core, so their moment and levels are left out. Its PAW file is pslibrary's, regenerated with an added f projector that was set by agreement with VASP.", "The gap in r²SCAN is usually too narrow, but the 4f levels that are left out, above all Pr's and Tb's, can really lie inside a wide gap, and make the real one narrower still.", "r²SCAN puts the magnetic metals Cr, Fe and Co too low in energy beside many of their compounds, so this crystal's energy above the hull may be too high."], "caution": "Some of these results are doubtful; see the notes after them.", "structure": {"cell": {"a": 7.628, "c": 13.257}, "sites": [["Pr", "2c", "1/3", "2/3", 0.25], ["Co", "2a", 0, 0, 0], ["C", "12k", 0.1151, 0.2302, 0.0816], ["N", "12k", 0.1861, 0.3722, 0.1329]], "relaxed_in": "r²SCAN", "starting_structure": "a calculated one from the Materials Project"}, "values": {"refractive_index_at_long_wavelengths": 1.54, "electronic_permittivity": 2.38, "refractive_index_at_589_nm": 1.56, "refractive_index_at_589_nm_by_polarisation": {"across c": 1.56, "along c": 1.58}, "birefringence_at_long_wavelengths": 0.019, "birefringence_at_589_nm": 0.021, "abbe_number": 37, "onset_of_direct_absorption_at_1_per_μm_eV": 6.3, "onset_above_band_gap_eV": 0.31, "onset_of_direct_absorption_at_10_per_μm_eV": 6.37, "direct_absorption_at_589_nm_per_μm": 0, "efficiency_of_an_ideal_solar_cell_0.5_μm_thick_by_direct_absorption_percent": 0.0}, "ground_state": {"method": "r²SCAN", "program": "our DFT code", "energy_above_hull_meV_per_atom": 245, "magnetic_order_without_4f_moments": "none"}, "notes_on_the_results": {"notes": ["The shift to HSE06's gap, of 1.36 eV, is probably set by d or f levels. It would then be false for the other transitions, and this spectrum far from the real one.", "Every transition is moved up by 1.36 eV, which makes the least direct gap 6.12 eV, as in HSE06. The band gap in HSE06 is 6.00 eV, and without phonons nothing is absorbed between the two.", "The transition across r²SCAN's least direct gap, at Γ, is forbidden or nearly so: its Kane energy 2|p|²/m is under 0.01 eV. The first transition at that point whose mean Kane energy is 1 eV or more lies 0.31 eV higher.", "Up to 13 eV, the mean ε₂, smoothed by 0.1 eV, has 5 peaks, of which the lowest in energy and the most prominent are 1.2 at 6.5 eV, 3.9 at 7.3 eV, 3.1 at 8.0 eV and 4.9 at 9.1 eV.", "If this gap lies between the filled and the empty d levels of Co, HSE06 may overstate it, since in pyrite it sets such levels over 1 eV farther apart than GW does (Zhang and Jiang, 2021, Front. Chem. 9, 747972). The onsets would then be too high, and the index too low."], "on_the_method": {"known_error": "In our test on pyrite, in which so large a shift was set by d levels, this method put the edge of absorption over 1 eV too high."}}, "run_times": {"this_property": ["Our DFT code, HSE06 single point with band energies (28 atoms, 18 k-points, bands at 2 k-points): 97 s on 32 vCPUs (AMD EPYC).", "Our DFT code, r²SCAN single point with independent-particle optics (28 atoms, 48 k-points, 225 bands, k·p interpolation between the k-points): 1.8 min on 4 vCPUs (AMD EPYC).", "Our DFT code, r²SCAN single point with independent-particle optics (28 atoms, 48 k-points, 1 k-point for the optics, 90 empty bands): 40 s on 4 vCPUs (AMD EPYC).", "Together these used 62 vCPU-minutes."]}}